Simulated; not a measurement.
{"formula": "RbSiSe3", "space_group": "P-1", "property": "effective masses", "method": {"name": "r²SCAN+rVV10 without spin–orbit coupling or phonons, as the bare bands' conductivity masses, averaged over each edge's carriers at 300 K", "program": "The DFT code and BoltzTraP2 26.3.1", "known_error": "In our tests against HSE06 with spin–orbit coupling, r²SCAN's mean masses were 8% off for the electrons of 12 semiconductors and 13% off for the holes of nine, which were mostly too light."}, "notes": ["A carrier's mass is the harmonic mean over directions.", "The distance to the next band is the least at one k-point, among the states within 0.1 eV of the edge.", "Coordinates of k are in the reciprocal axes of the conventional cell.", "The remaining notes are on the crystal's structure and ground state.", "The gap in r²SCAN+rVV10 is typically 20 to 30% too narrow, by our tests."], "structure": {"cell": {"a": 6.773, "b": 7.249, "c": 7.265, "alpha": 103.9, "beta": 100.78, "gamma": 114.94}, "sites": [["Rb", "2i", 0.2241, 0.3391, 0.1812], ["Si", "2i", 0.1468, 0.8871, 0.4395], ["Se", "2i", 0.1928, 0.6613, 0.6013], ["Se", "2i", 0.2427, 0.2155, 0.678], ["Se", "2i", 0.3013, 0.8962, 0.1989]], "relaxed_in": "r²SCAN+rVV10", "starting_structure": "a calculated one from the Alexandria database"}, "values": {"electron_mass_mₑ": 0.88, "electron_masses_by_direction_mₑ": {"at 19° from the normal to the bc plane": 0.46, "at 20° from b": 1.1, "at 14° from the normal to the ab plane": 3.3}, "electron_density_of_states_mass_mₑ": 1.7, "effective_density_of_conduction_states_at_300_K_per_cm3": 5.6e+19, "conduction_bottom_at": "near k = (0, 0.14, 0.06)", "distance_to_the_next_conduction_band_eV": 0.74, "hole_mass_mₑ": 1.7, "hole_masses_by_direction_mₑ": {"at 21° from the normal to the bc plane": 0.87, "at 22° from [10−1]": 2.5, "at 11° from [1−11]": 4.0}, "hole_density_of_states_mass_mₑ": 2.9, "effective_density_of_valence_states_at_300_K_per_cm3": 1.2e+20, "valence_top_at": "zone-boundary point k = (0.5, 0, −0.5)", "distance_to_the_next_valence_band_eV": 0.11}, "ground_state": {"method": "r²SCAN+rVV10", "program": "dft", "energy_above_hull_meV_per_atom": 35, "magnetic_order": "none"}, "run_times": {"this_property": ["r²SCAN+rVV10 single point with band energies, 5 runs (10 atoms, 36 k-points): from 6 s (bands at 268 k-points) to 39 s (bands at 320 k-points) on 16 vCPUs, summing to 99 s.", "r²SCAN+rVV10 single point with band energies (10 atoms, 36 k-points, bands at 2 k-points): 13 s on 4 vCPUs (Intel Xeon).", "BoltzTraP2, band interpolation and Boltzmann transport (10 atoms, 4 bands, 607 irreducible k-points): 8 s on 4 vCPUs (AMD EPYC).", "Together these used 28 vCPU-minutes."]}}